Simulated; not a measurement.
{"material": "amorphous SiO₂/largely crystalline HfO₂ with an oxide layer of 75% Ti and 25% Li", "family": "dipole layers between amorphous silica and largely crystalline hafnia", "design": {"dopant": "Li", "codopant": "Ti", "share": 75}, "added_cations_1e14_per_cm2": {"Li": 1.81, "Ti": 5.44}, "method": "Learned potentials made this structure. NEP89 quenched the two films, and PET-MAD relaxed them, and then, with every mass set to 25 u, melted the middle of the stack at 5000 K, held it at 3200 K for 4.5 ps, cooled it to 1400 K in 9 ps and then to 100 K, and relaxed it. r²SCAN at 500 eV (PAW, Γ point, dipole correction) then relaxed it for up to 12 steps, towards 0.12 eV/Å. Atoms tagged 0 stayed where the potentials put them, and those tagged 2 moved as one body. The undoped stacks' and crystalline oxides' values were calculated beforehand in the DFT code, with the same PAW files. A threshold shift is the vacuum step of a blank, which is the same stack with a layer of HfO₂, less this stack's.", "check_against_measurements": "This method missed its check: for six elements, differences between mean shifts were 0.32 V off, where 0.25 was allowed and predicting no change gives 0.44. That supports a large change's direction, and not its size. The other quantities are unchecked. No measured shift was compared for Li. Measured with Ti alone, in other stacks: about +0.25 V for 1 nm of its oxide (Maeng et al., Applied Physics Letters 96, 082905, 2010).", "limits": "There is no silicon channel, gate metal or fixed charge, and the layer was put at the interface by hand. The potentials have no explicit long-range electrostatics. PET-MAD's energies favour large dipoles more than r²SCAN's do, so it probably exaggerates differences between layers. The slab's free faces can set its gap. The melt's height is fixed by an assumed volume for each oxide, which the added thickness mostly repeats.", "note": "This is one small glass. Its step scatters from glass to glass by 0.6 to 1.2 V, depending on the layer, so only the mean of many is a prediction. A state's shares are as the DFT code divides it among the atoms, and another division would give other shares.", "zero_of_the_shifts": "The blank only adds HfO₂ to HfO₂, which should shift nothing, yet its vacuum step lies 0.26 ± 0.05 V from that of the stack with no layer, for an unknown cause. So the zero of these shifts is unsure by about that much, and those from the blank were mostly more negative than the measured ones.", "threshold_shift_of_all_cells_V": {"mean": -0.454, "standard_error": 0.077, "cells": 128, "mean_from_the_stack_with_no_layer": -0.189}, "r2SCAN": {"vacuum_step_hafnia_less_silica_eV": 0.472, "slab_gap_eV": 2.969, "highest_filled_state_shares": {"O": 0.95, "Si": 0.0, "Hf": 0.05, "Ti": 0.0, "Li": 0.0}, "lowest_empty_state_shares": {"O": 0.21, "Si": 0.02, "Hf": 0.0, "Ti": 0.76, "Li": 0.0}, "threshold_shift_V": -2.016, "largest_force_left_eV_per_angstrom": 0.228, "dopants": {"Li": {"effective_coordination_number": 3.19, "oxygen_bond_angstrom": 1.926, "share_of_its_oxygens_on_Si": 0.75, "share_of_its_oxygens_on_Hf": 0.25}, "Ti": {"effective_coordination_number": 3.95, "oxygen_bond_angstrom": 1.826, "share_of_its_oxygens_on_Si": 0.42, "share_of_its_oxygens_on_Hf": 0.26}}, "Si_O_Si_bridges": 43, "oxygens_on_one_Si": 10, "O_O_bonds": 0}, "structure_from_the_learned_potentials": {"cell_angstrom": [10.5, 10.5, 29.0], "elements": "O Si Si Si O O O Si O O O O O O O Si O O Si Si O O Si O O Si O O Si O Si O Si O Si O O O Si O O O O O Si Si O O O Si O O O O Si O O Si O O O O O Si O Si O Si Si Si O O O O O Hf O Hf O O Hf Hf Hf Hf Hf O O O Hf O O O O Hf O Hf O O O O O O O O O O O O O Hf O Hf Hf O Hf Hf O O O O Hf Hf O O O Hf O O Hf O Hf Hf Hf O O O Hf O O O O Hf O O O O Ti Ti O O Ti Ti O Li O Ti O Ti O O Li O O O O", "tags": "111010100110101011000100100011101000011111101111011010101000010100111010111121111111212121222221221212221222122122211111211122211122221122122121111111111111111111111", "positions_angstrom": [[9.108, 0.252, 11.637], [6.389, 9.987, 10.273], [2.541, 8.732, 13.39], [6.634, 8.382, 7.581], [10.096, 4.014, 15.36], [3.826, 2.789, 8.896], [6.984, 9.246, 11.58], [9.465, 2.589, 8.349], [0.504, 2.255, 7.885], [8.877, 8.283, 13.08], [0.106, 6.351, 10.968], [0.215, 10.23, 7.842], [4.814, 10.105, 10.269], [9.564, 5.928, 6.162], [7.057, 0.951, 10.153], [0.152, 10.073, 6.207], [2.291, 2.817, 10.938], [7.051, 4.99, 11.645], [8.408, 1.641, 5.912], [4.251, 2.934, 7.356], [5.741, 6.997, 7.583], [4.529, 9.319, 15.898], [5.97, 5.375, 7.504], [7.142, 5.053, 6.44], [2.613, 6.17, 11.932], [5.689, 0.572, 6.174], [8.088, 7.968, 7.038], [10.138, 7.206, 8.472], [1.725, 1.364, 11.325], [1.27, 8.295, 12.439], [6.647, 5.741, 10.284], [8.391, 1.663, 7.547], [3.566, 3.574, 10.262], [6.766, 9.087, 9.023], [2.854, 0.858, 6.22], [1.548, 0.157, 5.548], [4.211, 0.313, 5.504], [0.851, 0.821, 10.022], [9.547, 7.052, 9.982], [8.75, 1.16, 16.151], [5.26, 6.542, 10.668], [2.262, 10.136, 14.109], [0.42, 6.022, 13.603], [4.683, 4.481, 7.057], [8.581, 9.197, 11.833], [3.636, 9.329, 11.006], [3.32, 5.12, 9.802], [9.22, 2.346, 9.941], [3.076, 2.492, 6.295], [10.141, 0.316, 16.11], [8.008, 6.552, 9.913], [6.43, 4.784, 8.94], [9.374, 8.584, 10.528], [9.149, 4.119, 7.952], [3.601, 6.484, 10.668], [2.651, 0.53, 7.83], [2.697, 0.1, 11.325], [9.586, 7.378, 6.938], [9.504, 0.503, 5.514], [8.792, 3.213, 5.513], [6.974, 1.133, 5.323], [7.76, 2.415, 12.243], [6.045, 9.573, 6.668], [8.298, 1.542, 11.022], [5.433, 1.809, 7.211], [8.686, 4.574, 6.458], [0.964, 1.465, 12.738], [1.762, 1.158, 14.158], [1.064, 6.657, 12.298], [1.196, 0.878, 8.464], [0.052, 0.075, 17.673], [10.424, 8.464, 6.041], [5.011, 10.428, 19.75], [4.965, 2.669, 20.022], [1.482, 2.667, 20.05], [8.532, 6.618, 18.281], [10.229, 1.292, 21.861], [3.259, 4.158, 19.593], [4.808, 6.67, 16.337], [8.486, 2.662, 20.005], [4.896, 1.466, 18.374], [10.208, 4.036, 19.534], [10.259, 9.254, 19.524], [6.721, 9.282, 19.467], [6.729, 5.071, 23.25], [1.41, 5.146, 19.784], [4.98, 9.023, 23.614], [4.934, 7.923, 19.889], [4.98, 7.655, 22.144], [1.601, 6.301, 16.302], [3.224, 3.821, 21.664], [6.728, 6.539, 21.855], [10.232, 3.82, 21.667], [10.228, 5.07, 23.253], [3.226, 1.292, 21.859], [8.397, 1.502, 18.204], [4.976, 3.774, 23.615], [1.481, 9.02, 23.616], [5.069, 1.634, 16.312], [10.228, 6.54, 21.86], [3.179, 2.798, 18.093], [1.48, 3.773, 23.627], [1.478, 0.962, 23.676], [8.478, 0.966, 23.675], [6.559, 0.106, 17.713], [8.475, 6.218, 23.674], [6.736, 3.818, 21.667], [4.98, 0.964, 23.668], [3.312, 5.69, 18.298], [4.979, 2.405, 22.143], [6.736, 9.068, 21.661], [1.55, 1.492, 18.428], [1.478, 7.654, 22.141], [1.477, 6.216, 23.674], [8.479, 7.657, 22.142], [1.419, 6.576, 18.294], [6.832, 7.898, 18.048], [1.424, 10.482, 19.803], [5.71, 0.737, 14.097], [10.215, 7.896, 18.092], [10.228, 10.317, 23.247], [3.195, 9.332, 19.511], [3.197, 0.306, 18.054], [5.113, 5.14, 19.862], [3.23, 6.54, 21.859], [6.731, 10.32, 23.246], [10.231, 9.069, 21.66], [8.504, 10.433, 19.464], [6.808, 4.049, 19.576], [8.495, 7.93, 20.0], [1.478, 2.407, 22.15], [8.48, 2.409, 22.148], [3.228, 10.316, 23.246], [8.484, 3.774, 23.625], [10.08, 9.43, 15.318], [8.528, 5.223, 19.82], [3.227, 5.069, 23.251], [6.732, 1.291, 21.856], [2.785, 7.586, 14.436], [4.98, 6.217, 23.677], [8.482, 9.023, 23.617], [5.209, 6.522, 18.329], [3.228, 9.068, 21.659], [1.496, 7.939, 20.004], [6.75, 2.63, 18.121], [3.19, 8.002, 10.129], [0.056, 5.626, 15.436], [4.8, 2.141, 14.641], [0.788, 1.285, 15.446], [5.761, 3.622, 14.014], [3.471, 7.724, 16.102], [5.946, 10.311, 15.814], [4.815, 3.371, 11.272], [8.968, 2.686, 14.981], [3.003, 2.164, 14.244], [8.742, 8.269, 14.925], [10.178, 5.358, 17.907], [6.288, 3.528, 12.332], [6.849, 5.371, 17.974], [2.891, 8.169, 17.851], [10.002, 10.016, 9.7], [10.222, 2.55, 18.127], [8.957, 6.732, 15.883], [7.271, 9.128, 15.305], [3.915, 8.774, 12.487]]}, "structure_after_r2SCAN": {"cell_angstrom": [10.5, 10.5, 29.0], "elements": "O Si Si Si O O O Si O O O O O O O Si O O Si Si O O Si O O Si O O Si O Si O Si O Si O O O Si O O O O O Si Si O O O Si O O O O Si O O Si O O O O O Si O Si O Si Si Si O O O O O Hf O Hf O O Hf Hf Hf Hf Hf O O O Hf O O O O Hf O Hf O O O O O O O O O O O O O Hf O Hf Hf O Hf Hf O O O O Hf Hf O O O Hf O O Hf O Hf Hf Hf O O O Hf O O O O Hf O O O O Ti Ti O O Ti Ti O Li O Ti O Ti O O Li O O O O", "tags": "111010100110101011000100100011101000011111101111011010101000010100111010111121111111212121222221221212221222122122211111211122211122221122122121111111111111111111111", "positions_angstrom": [[9.15, 0.263, 11.567], [6.411, 9.969, 10.289], [2.642, 8.644, 13.58], [6.634, 8.382, 7.581], [10.832, 4.223, 15.776], [3.826, 2.789, 8.896], [7.033, 9.25, 11.592], [9.465, 2.589, 8.349], [0.504, 2.255, 7.885], [8.918, 8.463, 13.226], [0.255, 6.355, 10.946], [0.215, 10.23, 7.842], [4.844, 10.086, 10.37], [9.564, 5.928, 6.162], [7.084, 0.919, 10.084], [0.152, 10.073, 6.207], [2.307, 2.81, 10.959], [7.023, 4.95, 11.716], [8.408, 1.641, 5.912], [4.251, 2.934, 7.356], [5.741, 6.997, 7.583], [4.484, 9.189, 16.348], [5.97, 5.375, 7.504], [7.142, 5.053, 6.44], [2.776, 6.12, 11.961], [5.689, 0.572, 6.174], [8.088, 7.968, 7.038], [10.138, 7.206, 8.472], [1.762, 1.351, 11.387], [1.411, 8.207, 12.561], [6.708, 5.682, 10.324], [8.391, 1.663, 7.547], [3.582, 3.567, 10.278], [6.766, 9.087, 9.023], [2.854, 0.858, 6.22], [1.548, 0.157, 5.548], [4.211, 0.313, 5.504], [0.905, 0.834, 10.038], [9.618, 7.025, 10.017], [8.854, 1.054, 16.644], [5.349, 6.556, 10.639], [2.218, 10.035, 14.256], [0.636, 5.876, 13.56], [4.683, 4.481, 7.057], [8.622, 9.221, 11.889], [3.671, 9.311, 11.132], [3.38, 5.119, 9.796], [9.217, 2.371, 9.939], [3.076, 2.492, 6.295], [10.213, 0.193, 16.426], [8.104, 6.45, 9.97], [6.43, 4.784, 8.94], [9.417, 8.533, 10.612], [9.149, 4.119, 7.952], [3.704, 6.471, 10.671], [2.651, 0.53, 7.83], [2.711, 0.075, 11.388], [9.586, 7.378, 6.938], [9.504, 0.503, 5.514], [8.792, 3.213, 5.513], [6.974, 1.133, 5.323], [7.656, 2.336, 12.201], [6.045, 9.573, 6.668], [8.282, 1.535, 10.985], [5.433, 1.809, 7.211], [8.686, 4.574, 6.458], [1.051, 1.438, 12.829], [1.747, 1.07, 14.297], [1.225, 6.598, 12.287], [1.196, 0.878, 8.464], [0.323, -0.07, 17.905], [10.424, 8.464, 6.041], [5.041, 10.318, 20.204], [4.963, 2.54, 20.467], [1.446, 2.533, 20.502], [8.491, 6.477, 18.889], [10.222, 1.153, 22.332], [3.22, 3.995, 20.051], [4.72, 6.475, 16.722], [8.483, 2.514, 20.43], [4.893, 1.341, 18.793], [10.204, 3.893, 20.008], [10.27, 9.11, 20.001], [6.718, 9.151, 19.933], [6.722, 4.932, 23.72], [1.4, 5.026, 20.274], [4.974, 8.884, 24.085], [4.947, 7.796, 20.39], [4.974, 7.516, 22.614], [1.641, 6.612, 16.7], [3.218, 3.682, 22.134], [6.722, 6.4, 22.326], [10.226, 3.682, 22.138], [10.222, 4.931, 23.723], [3.22, 1.153, 22.329], [8.334, 1.375, 18.627], [4.97, 3.635, 24.085], [1.475, 8.881, 24.086], [5.051, 1.512, 16.685], [10.221, 6.401, 22.33], [3.169, 2.626, 18.552], [1.474, 3.634, 24.097], [1.472, 0.824, 24.147], [8.472, 0.827, 24.146], [6.555, -0.006, 18.139], [8.469, 6.079, 24.144], [6.729, 3.68, 22.137], [4.973, 0.825, 24.139], [3.225, 5.44, 18.66], [4.973, 2.266, 22.614], [6.73, 8.929, 22.131], [1.573, 1.317, 18.891], [1.472, 7.516, 22.612], [1.471, 6.077, 24.144], [8.473, 7.518, 22.612], [1.41, 6.457, 18.774], [6.794, 7.774, 18.528], [1.41, 10.331, 20.262], [5.657, 0.495, 14.498], [10.158, 7.786, 18.547], [10.222, 10.178, 23.718], [3.246, 9.191, 19.987], [3.218, 0.139, 18.531], [5.041, 5.039, 20.287], [3.224, 6.402, 22.33], [6.725, 10.181, 23.716], [10.224, 8.93, 22.13], [8.553, 10.279, 19.818], [6.748, 3.929, 20.042], [8.48, 7.805, 20.494], [1.472, 2.268, 22.621], [8.474, 2.27, 22.619], [3.222, 10.177, 23.716], [8.478, 3.636, 24.096], [10.083, 9.33, 15.607], [8.491, 5.075, 20.354], [3.221, 4.93, 23.721], [6.726, 1.152, 22.327], [2.939, 7.533, 14.655], [4.974, 6.078, 24.147], [8.476, 8.884, 24.088], [5.088, 6.427, 18.766], [3.222, 8.929, 22.129], [1.502, 7.788, 20.422], [6.718, 2.533, 18.554], [3.254, 7.999, 10.213], [0.436, 5.841, 15.446], [4.827, 1.962, 14.972], [0.692, 1.214, 15.541], [5.72, 3.394, 14.115], [3.421, 7.566, 16.47], [5.92, 10.132, 16.238], [4.82, 3.358, 11.292], [10.017, 2.795, 16.443], [3.039, 1.999, 14.491], [8.745, 8.236, 15.082], [10.157, 5.279, 18.457], [6.243, 3.479, 12.437], [6.812, 5.285, 18.474], [3.16, 7.935, 18.381], [10.062, 10.018, 9.845], [10.224, 2.44, 18.496], [9.216, 6.642, 15.737], [7.255, 8.946, 15.718], [3.975, 8.784, 12.618]]}, "run_times": ["melt and quench of 2 cells with the learned potential PET-MAD, 64 runs (165 atoms): 2,270 to 5,485 s each on 4 vCPUs (AMD EPYC, Intel Xeon).", "r²SCAN relaxation, 128 runs (165 atoms): 124 to 843 s each on 16 vCPUs (AMD EPYC, Intel Xeon).", "HSE06 single point, 4 runs (165 atoms): 485 to 1,230 s each on 16 vCPUs (AMD EPYC, Intel Xeon)."]}